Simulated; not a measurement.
{"formula": "K2B12F12·2H2O", "space_group": "P2_1/c", "property": "a calculation that gave no result", "of": {"calculation": "Bader's analysis"}, "method": {"name": "Bader's analysis, for the crystal as relaxed in r²SCAN", "program": "dft"}, "notes": ["The remaining notes are on the crystal's structure and ground state.", "The gap in r²SCAN is typically 20 to 30% too narrow, by our tests."], "structure": {"cell": {"a": 7.309, "b": 11.26, "c": 9.195, "beta": 103.33}, "sites": [["K", "4e", 0.1254, 0.157, 0.438], ["H", "4e", 0.1939, 0.6188, 0.8494], ["H", "4e", 0.295, 0.6051, 1.0123], ["B", "4e", 0.2932, 0.0564, 0.0214], ["B", "4e", 0.3009, 0.5599, 0.3902], ["B", "4e", 0.3667, 0.5889, 0.5882], ["B", "4e", 0.3799, 0.0861, 0.8586], ["B", "4e", 0.489, 0.0398, 0.1768], ["B", "4e", 0.4976, 0.1474, 0.0342], ["O", "4e", 0.1762, 0.5884, 0.9436], ["F", "4e", 0.1288, 0.1101, 0.0364], ["F", "4e", 0.1428, 0.6072, 0.2966], ["F", "4e", 0.2591, 0.6605, 0.6578], ["F", "4e", 0.2703, 0.1581, 0.7499], ["F", "4e", 0.4789, 0.0748, 0.3192], ["F", "4e", 0.4875, 0.232, 0.5587]], "relaxed_in": "r²SCAN", "starting_structure": "a measured one from the Crystallography Open Database"}, "ground_state": {"method": "r²SCAN", "program": "dft", "energy_above_hull_meV_per_atom": 214, "magnetic_order": "none"}, "notes_on_the_results": {"notes": ["The DFT code has no result, since this run didn't finish."]}, "run_times": {"this_calculation": ["r²SCAN single point with Bader charges, stopped by an error, 3 runs (64 atoms, 60 k-points): 2.9 to 9.9 min each on 16 vCPUs, summing to 17 min."]}}